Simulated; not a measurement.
{"formula": "ZnSnP2", "space_group": "I-42d", "property": "the thermal expansion, the Grüneisen parameter, and the volume and bulk modulus when warm", "method": {"name": "quasi-harmonic phonons, starting from the crystal as relaxed in r²SCAN", "program": "The DFT code; the learned potential PET-OMAD; the learned potential PET-MAD; the learned potential PET-OMat", "settings": {"functional": "r2SCAN", "axes": false}, "run_in": "r²SCAN", "by_quantity": ["bulk modulus: r²SCAN, Reuss's bound at 300 K", "Grüneisen parameter: r²SCAN, quasi-harmonic to first order, at 300 K", "heat capacity: r²SCAN, quasi-harmonic to first order, at constant pressure, with the electrons' part, if any, at 300 K", "linear thermal expansion: r²SCAN, quasi-harmonic to first order, at 300 K; a mean over directions", "mean linear thermal expansion: r²SCAN, quasi-harmonic to first order; a mean over directions"], "in_general": "Phonons at a few wavevectors are calculated with the crystal pulled and pushed, after relaxing it in the chosen functional. Grüneisen's relation gives the expansion, at the volume of 0 K. Further anharmonicity and magnetic disorder are left out. For 50 simple crystals at 300 K, PBEsol and r²SCAN were typically 5–10% off measurement, and one time in ten a quarter off (Adachi, 2009; Corruccini and Gniewek, 1961; others). The DFT code gives the forces and stresses. Our own scripts take the compliance and the phonons by finite differences, and sum over the modes. Learned potentials, on structures that they relaxed, usually guide the choice of wavevectors and swelling.", "caveats": ["Learned potentials only chose its wavevectors and screened its stability.", "This first-order formula was chosen here over the full quasi-harmonic one because it matched measured expansions better, and this crystal may have been among those compared."]}, "caution": "Some of these results are doubtful; see the notes after them.", "structure": {"cell": {"a": 5.651, "c": 11.324}, "sites": [["Zn", "4a", 0, 0, 0], ["Sn", "4b", 0, 0, 0.5], ["P", "8d", 0.2283, 0.25, 0.125]], "relaxed_in": "r²SCAN", "starting_structure": "a calculated one from the Materials Project"}, "values": {"mean_linear_thermal_expansion_at_300_K_by_r²SCAN_in_10⁻⁶/K": 6.3, "mean_linear_thermal_expansion_from_300_to_1000_K_by_r²SCAN_in_10⁻⁶/K": 7.0, "mean_Grüneisen_parameter_at_300_K_by_r²SCAN": 0.83, "thermal_pressure_coefficient_at_300_K_by_r²SCAN_in_MPa/K": 1.36, "Reuss_bulk_modulus_at_300_K_by_r²SCAN_in_GPa": "71.5 (and 73.7 at 0 K without vibrations)", "heat_capacity_at_constant_pressure_at_300_K_by_r²SCAN_in_J/(K·mol_of_atoms)": 22.5, "volume_at_300_K_with_vibrations_by_r²SCAN_in_Å³_per_atom": "22.77 (and 22.60 without them)", "mean_linear_thermal_expansion_at_300_K_in_the_full_quasi-harmonic_approximation_by_r²SCAN_in_10⁻⁶/K": 6.4, "share_of_the_positive_part_of_the_expansion_at_300_K_that_modes_with_a_negative_Grüneisen_parameter_cancel_by_r²SCAN_in_%": 5}, "notes_on_the_results": {"notes": ["Thermal expansion, quasi-harmonic to first order, in the DFT code with r²SCAN. The phonons are frozen waves at 3 special wavevectors, in supercells of up to 32 atoms, with the crystal pulled and pushed by up to 0.8%. As a check, another set that samples the zone more coarsely (3 special wavevectors, in supercells of up to 32 atoms) gives a mean coefficient of 6.2 × 10⁻⁶/K and a mean Grüneisen parameter of 0.82. Both sets were chosen by the learned potentials PET-OMAD and PET-MAD, which give 5.2 and 6.1 × 10⁻⁶/K for the mean coefficient, on structures that the potentials relaxed and DFT didn't.", "At 300 K the mean linear coefficient is 6.3 × 10⁻⁶/K. The mean coefficient is 2.2 at 100 K, 5.2 at 200 K, 6.7 at 400 K, 7.0 at 500 K, 7.2 at 700 K, 7.3 at 1000 K and 7.3 at 1300 K, and averages 7.0 from 300 to 1000 K. The modes and the stiffness are kept as at 0 K, so a real crystal's coefficient usually rises further when hot.", "At 300 K the coefficient is the mean Grüneisen parameter, 0.83, times the heat capacity, 1.63 J/(K cm³), over three times the bulk modulus, 72.4 GPa by Reuss's bound, all at the volume that zero-point motion gives at 0 K. The first two multiply to the thermal pressure coefficient, by which the pressure rises at fixed volume: 1.36 MPa/K. The full quasi-harmonic approximation, which lets the crystal soften as it swells and here, as a simplification, takes each frequency as a straight line in the strain, gives 6.4 × 10⁻⁶/K, and in insulators tends to overshoot.", "The lower half of the modes, at 112 cm⁻¹ on average and with 44% of their kinetic energy on Zn, have a Grüneisen parameter of 0.37, and add 1.5 × 10⁻⁶/K to the mean coefficient. For the upper half (326 cm⁻¹, 86% on P) those are 1.38 and 4.7. In the coarser set of wavevectors the parameters differ from these by up to 0.02, and the frequencies by up to 1%. Modes with a negative Grüneisen parameter cancel 5% of what the rest adds. In the coarser set that share is 8%.", "Zero-point motion changes the static crystal's volume by +0.46%, and warming to 300 K by a further +0.31%, which makes 22.77 Å³ per atom. That takes the bulk modulus from the static crystal's 73.7 GPa to 71.5. The heat capacity at 300 K is 22.3 J/(K·mol of atoms) at constant volume, and 22.5 at constant pressure.", "The calculated modes' frequencies follow, in cm⁻¹ at the volume of 0 K, with each one's Grüneisen parameter under an even pressure in brackets. At q = (1/4, 0, 1/4), which stands for 25.0% of the zone: 44 (0.08), 53 (0.38), 80 (0.69), 91 (0.09), 94 (−0.12), 96 (0.00), 102 (−0.05), 110 (0.26), 118 (0.37), 169 (1.33), 175 (1.34), 186 (1.23), 301 (1.52), 307 (1.36), 309 (1.60), 311 (1.62), 315 (1.55), 317 (1.34), 328 (1.26), 330 (1.29), 348 (1.27), 348 (1.15), 351 (1.29), 354 (1.23). At q = (1/4, 0, 3/4), which stands for 25.0% of the zone: 62 (−0.12), 77 (0.14), 84 (−0.22), 88 (−0.26), 89 (−0.32), 91 (−0.25), 96 (0.11), 108 (0.13), 123 (1.20), 160 (1.22), 179 (1.29), 185 (1.33), 302 (1.64), 307 (1.73), 312 (1.59), 314 (1.48), 318 (1.43), 322 (1.30), 327 (1.33), 330 (1.22), 342 (1.21), 347 (1.24), 350 (1.26), 350 (1.11). At q = (1/2, 1/4, 1/4), which stands for 50.0% of the zone: 69 (−0.54), 73 (−0.30), 79 (−0.41), 81 (−0.02), 89 (0.24), 92 (−0.04), 98 (0.23), 114 (0.33), 145 (1.17), 167 (1.11), 171 (1.25), 174 (1.29), 300 (1.58), 305 (1.60), 308 (1.61), 311 (1.61), 319 (1.41), 321 (1.29), 327 (1.23), 328 (1.27), 346 (1.23), 348 (1.21), 350 (1.23), 352 (1.29). Here q is in the reciprocal axes of the conventional cell.", "In DFT the crystal is stable at the wavevectors that were calculated, near the volume that zero-point motion gives it, and hasn't been tested elsewhere. It is stable throughout the zone in the learned potentials PET-OMAD, PET-MAD and PET-OMat, on structures that the potentials relaxed and DFT didn't. Left out are defects, melting and other changes of phase, and any anharmonicity beyond the modes' shift with strain."]}, "run_times": {"this_calculation": ["The learned potential PET-OMAD, relaxation, and quasi-harmonic phonons in supercells (8-atom unit cell): 48 s on 4 vCPUs (AMD EPYC).", "The learned potential PET-MAD, relaxation, and quasi-harmonic phonons in supercells (8-atom unit cell): 71 s on 4 vCPUs (AMD EPYC).", "The learned potential PET-OMat, relaxation, and quasi-harmonic phonons in supercells (8-atom unit cell): 47 s on 4 vCPUs (AMD EPYC).", "r²SCAN single point, 10 runs (8 atoms, 147 k-points): 11 to 26 s each on 4 vCPUs, summing to 3.1 min.", "r²SCAN single point, 126 runs (32 atoms): from 24 s (36 k-points) to 1.7 min (40 k-points) on 16 vCPUs, summing to 87 min.", "Together these used 23 vCPU-hours."]}}